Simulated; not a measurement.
{"formula": "Cu9V4O18Cl2", "space_group": "P-1", "property": "relaxed structure and formation energy", "method": {"name": "r²SCAN", "program": "dft", "known_error": "On oxides and halides in our tests, it missed measured formation enthalpies by 0.07 eV per atom and volumes by 1% on average. Its competing phases and elements may have used any of our builds. Put on one zero, their energies agreed within 0.13 meV per atom in nine of ten, but about one magnetic run in fifty ended in another state."}, "notes": ["The hull is built from a list of measured and predicted phases of these elements, in the same method. Most of those were relaxed by a learned potential and then loosely by DFT, which in a few left the potential's cell as it was.", "In our tests the cohesive energies of 22 transition metals missed by 0.4 eV per atom on average, and a compound carries its elements' errors in proportion.", "A label such as Cu1 counts that element's sites, in the structure's order.", "The formation energy is relative to fcc Cu, bcc V, O₂ molecules and Cl₂ molecules.", "Our list of phases has no other structure of this formula, so none was compared.", "r²SCAN can choose the wrong magnetic order, or give one to a crystal that really has none."], "caution": "Some of these results are doubtful; see the notes after them.", "structure": {"cell": {"a": 6.427, "b": 8.263, "c": 9.179, "alpha": 104.94, "beta": 96.19, "gamma": 107.24}, "sites": [["Cu", "1a", 0, 0, 0], ["Cu", "1b", 0, 0, 0.5], ["Cu", "1d", 0.5, 0, 0], ["Cu", "2i", 0.1467, 0.7255, 0.0306], ["Cu", "2i", 0.1657, 0.8308, 0.6872], ["Cu", "2i", 0.4107, 0.5389, 0.639], ["V", "2i", 0.1123, 0.5864, 0.3515], ["V", "2i", 0.3227, 0.2526, 0.8501], ["O", "2i", 0.0867, 0.7824, 0.4636], ["O", "2i", 0.1157, 0.5902, 0.172], ["O", "2i", 0.1265, 0.2341, 0.9653], ["O", "2i", 0.133, 0.5872, 0.6575], ["O", "2i", 0.1923, 0.8867, 0.9038], ["O", "2i", 0.2104, 0.0703, 0.6832], ["O", "2i", 0.3446, 0.5404, 0.4214], ["O", "2i", 0.3903, 0.4409, 0.8056], ["O", "2i", 0.4557, 0.7773, 0.0513], ["Cl", "2i", 0.3458, 0.1299, 0.2752]], "relaxed_in": "r²SCAN", "before_relaxation": {"source": "a measured one from the Crystallography Open Database", "space_group": "P-1", "cell": {"a": 6.434, "b": 8.323, "c": 9.173, "alpha": 105.34, "beta": 96.11, "gamma": 107.64}, "sites": [["Cu", "1a", 0, 0, 0], ["Cu", "1b", 0, 0, 0.5], ["Cu", "1d", 0.5, 0, 0], ["Cu", "2i", 0.1405, 0.7175, 0.0224], ["Cu", "2i", 0.1708, 0.8323, 0.6876], ["Cu", "2i", 0.4159, 0.5435, 0.6422], ["V", "2i", 0.1105, 0.5841, 0.3499], ["V", "2i", 0.3253, 0.2519, 0.8505], ["O", "2i", 0.0879, 0.7799, 0.4612], ["O", "2i", 0.1076, 0.5833, 0.1675], ["O", "2i", 0.1301, 0.2336, 0.9653], ["O", "2i", 0.1372, 0.5891, 0.66], ["O", "2i", 0.191, 0.8865, 0.904], ["O", "2i", 0.2109, 0.0703, 0.683], ["O", "2i", 0.3394, 0.5365, 0.4167], ["O", "2i", 0.3919, 0.4395, 0.8075], ["O", "2i", 0.4521, 0.7763, 0.0517], ["Cl", "2i", 0.3455, 0.1283, 0.2796]]}}, "values": {"formation_energy_eV_per_atom": -1.515, "energy_above_hull_meV_per_atom": 0, "cohesive_energy_eV_per_atom": 4.77, "band_gap_eV": 0.53, "gap_is_direct": false, "least_direct_gap_eV": 0.61, "density_g_per_cm3": 4.27, "volume_Å3_per_atom": 13.36, "magnetic_order": "ferrimagnetic", "kind_of_order_is_decided_in_this_method": false, "net_moment_μB_per_formula_unit": 3.0, "dimensions_of_bonding": 3, "is_polar": false, "nearest_neighbours_Å": {"V–O": 1.66, "Cu–O": 1.88, "Cu–Cl": 2.58}, "neighbours": {"Cu1 and Cu3": "4 O at 1.91 to 1.99 Å, 2 Cu at 2.77 to 2.79 Å and 2 Cl at 2.88 to 2.91 Å [CuO₄Cl₂ octahedron, uneven bonds, angles 82 to 98°]", "Cu2": "4 O (2 at 1.88 and 2 at 2.00 Å) [CuO₄ square, angles 82 to 98°]", "Cu4": "5 O (4 at 1.88 to 1.96 and 1 at 2.71 Å) [CuO₄ square, angles 84 to 96°]", "Cu5": "4 O (2 at 1.90, 1 at 1.92 and 1 at 1.97 Å), 1 Cu at 2.79 Å and 1 Cl at 3.03 Å [1 more Cl at 3.44 Å]", "Cu6": "4 O at 1.91 to 2.00 Å and 1 Cl at 2.58 Å [CuO₄Cl square pyramid]", "V1 and V2": "4 O at 1.66 to 1.77 Å [VO₄ tetrahedron, angles 105 to 114°]", "O1, O3, O4, O6, O7 and O9": "1 V at 1.72 to 1.77 Å and 2 Cu at 1.88 to 2.00 Å", "O2": "1 V at 1.66 Å and 2 Cu at 1.91 and 2.71 Å", "O5": "4 Cu at 1.90 to 1.96 Å", "O8": "1 V at 1.66 Å and 1 Cu at 1.91 Å (V–O–Cu 144°)", "Cl": "4 Cu at 2.58 to 3.03 Å"}, "shortest_distances_of_other_pairs_Å": {"Cu–V": 3.14, "V–V": 3.63}, "lowest_mixture_of_other_formulas": [{"formula": "Cu2V2O7", "space_group": "C2/c", "share_of_atoms": 0.667, "formation_energy_eV_per_atom": -1.888, "structure_is_from": "the Materials Project"}, {"formula": "CuO", "space_group": "C2/c", "share_of_atoms": 0.242, "formation_energy_eV_per_atom": -0.771, "structure_is_from": "the Materials Project"}, {"formula": "CuCl2", "space_group": "C2/m", "share_of_atoms": 0.091, "formation_energy_eV_per_atom": -0.755, "structure_is_from": "the Materials Project"}], "energy_above_that_mixture_meV_per_atom": -1}, "measured": ["Measured at an unlisted temperature: a = 6.434 Å, b = 8.323 Å, c = 9.173 Å, α = 105.34°, β = 96.11° and γ = 107.64° (Pekov et al., Mineralogical Magazine 77, 107, 2013; COD 9017594). The relaxed volume is 0.3% smaller. In the measured cell, the relaxed fractional coordinates put every atom within 0.09 Å of its measured place.", "Measured: volume 13.40 Å³/atom (diffraction)."], "notes_on_the_results": {"notes": ["DFT reaches this structure both by itself and after a learned potential has taken the relaxation's first steps. No distortion of lower symmetry was looked for, except any that an order of spins or orbitals brings, so the crystal may be unstable against one.", "Through its 4 to 5 O and 0 to 2 Cl, each Cu shares edges with 2 to 6 Cu, and corners with 0 to 6 Cu (Cu–O/Cl–Cu 100 to 131°) and 2 to 4 V. Through its 4 O, V1 shares corners with 8 Cu. Through its 4 O, V2 shares corners with 7 Cu.", "The relaxed crystal is itself among the listed phases, one from the Materials Project, and the Materials Project or the COD lists a sample in its space group.", "The magnetic order is undecided, since the lowest states are too close to rank with confidence.", "The band gap runs from the top of the valence bands at the zone-boundary point k = (0, 0.5, −0.5) in the majority spin to the bottom of the conduction bands at the zone-boundary point k = (0.5, −0.5, 0) in the other. The least direct gap within one spin lies at the zone-boundary point k = (0, 0, 0.5). Here k is in the reciprocal axes of the conventional cell.", "Without a U, the gap in r²SCAN of a compound with moments on an open d shell can be several times too narrow."]}, "run_times": {"relaxation_and_ground_state": ["The learned potential PET-OMat, first guess at the structure, which DFT may not use (33 atoms): 11 s on 4 vCPUs (Intel Xeon).", "r²SCAN single point, 83 runs: from 16 s (33 atoms, 60 k-points, light settings) to 95 s (66 atoms, 48 k-points, spin-polarised) on 16 vCPUs (AMD EPYC), summing to 58 min.", "r²SCAN relaxation, 6 runs (spin-polarised): from 40 s (33 atoms, 36 k-points, 5 steps) to 1.7 min (66 atoms, 24 k-points, 6 steps) on 16 vCPUs (AMD EPYC), summing to 6.9 min.", "r²SCAN single point with band energies, 3 runs (33 atoms, 96 k-points, spin-polarised): from 67 s (bands at 30 k-points) to 1.8 min (bands at 185 k-points) on 16 vCPUs (AMD EPYC), summing to 4.1 min.", "Together these used 18 vCPU-hours."]}}